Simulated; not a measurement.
{"formula": "CrNiAl2", "space_group": "P4/mmm", "property": "magnetocrystalline anisotropy and orbital moments", "method": {"name": "r²SCAN with spin–orbit coupling, in the projected form, by second variation, summed by tetrahedra", "program": "dft", "known_error": "On 20 ferromagnetic metals in our tests, given their measured structures and orders, it had the measured easy direction for 16 and the anisotropy constant within a factor of two for 10, but another order can reverse its sign. r²SCAN has no unique form for spins that can tilt. On 60 random magnets with small cells, in the DFT code but with smearing, older PAW data and coarser k-meshes, the spin–orbit part in its multicollinear form, which we trust less, differed from the projected form's by a median of 21%, and had the other sign for 6. In the projected form, second variation came within 10% of self-consistent runs for 56 of the 58 of those that had both."}, "notes": ["In the calculated order, spins are opposed in all of the Cr–Cr pairs at 3.22 Å and in none at 4.00 Å. The real crystal's pattern can be another.", "The anisotropy is for 0 K, and includes the dipolar energy. We haven't tested the orbital moments against measurements.", "The remaining notes are on the crystal's structure and ground state.", "r²SCAN puts the magnetic metals Cr, Fe and Co too low in energy beside many of their compounds, so one that has been made can seem unstable, most of all where that element is among its competing phases.", "r²SCAN can give a metal moments that are too large, or that the real one lacks, and can choose the wrong order."], "caution": "Some of these results are doubtful; see the notes after them.", "values": {"anisotropy_constant_MJ_per_m3": -0.23, "anisotropy_energy_meV_per_magnetic_atom": -0.075, "easy_plane_at_right_angles_to": "c", "direction_is_clear_of_the_k_point_error": true, "orbital_moments_μB": {"spins along c": {"Cr": 0.002, "Ni": 0.011}, "spins along a": {"Cr": -0.002, "Ni": 0.024}}}, "structure": {"cell": {"a": 4, "c": 3.218}, "sites": [["Cr", "1a", 0, 0, 0], ["Ni", "1c", 0.5, 0.5, 0], ["Al", "2e", 0, 0.5, 0.5]], "relaxed_in": "r²SCAN", "starting_structure": "a calculated one from the Alexandria database"}, "ground_state": {"method": "r²SCAN", "program": "dft", "energy_above_hull_meV_per_atom": 97, "magnetic_order": "antiferromagnetic", "kind_of_order_is_decided_in_this_method": false}, "notes_on_the_results": {"notes": ["Spin–orbit coupling is added to the collinear state by second variation. In r²SCAN the spin moments within atomic spheres are Cr ±2.66, Ni ±0.30 μB. The magnetic atoms are taken to be those of Cr.", "The spins lie in the plane at right angles to c. Along c they cost 0.075 meV per magnetic atom more, so K = −0.233 MJ/m³, to within about 0.011 from the k-points and how they are summed.", "In meV per magnetic atom, the energy along a less that along c is made of −0.015 from spin–orbit coupling in second variation with smearing, +0.007 from removing the smearing and −0.067 from the dipolar fields between the atoms (without a sample's shape). Half the change in each element's spin–orbit energy is Cr +0.091, Ni −0.100, Al −0.003. That splits what two elements cause together equally between them, and would add up to the first part if second order were exact.", "Orbital moments are means over a site's atoms, projected on orthogonalised (Löwdin) atomic orbitals, in second variation, and positive where parallel to the atom's spin.", "The elements' parts nearly cancel, so second variation may be far off a self-consistent result.", "The dipolar part is summed over the spin density of the run without spin–orbit coupling. It leaves out each atom's field on itself, taking an atom to be all the points that lie nearest to it. With touching spheres as the atoms, it would be −0.066 meV per magnetic atom, in place of −0.067.", "In its projected form, r²SCAN sees the spin density only along the direction that is being tested, so a tilt of the spins away from that direction has no exchange field.", "The finest k-mesh has 3,456 points. The directions' energies are summed on it by tetrahedra, which have no smearing but converge more slowly with the k-mesh. The density, the spin and orbital moments and the elements' shares have a Gaussian smearing of 0.1 eV. The PAW data and the cutoff, of 528 eV, are the defaults of the DFT code.", "The remaining notes are on the crystal's structure and ground state.", "Another structure of this formula, one built by analogy with a form of MnNiAl₂, in space group P4/mmm too but with its atoms arranged differently, lies 53 meV per atom below the crystal.", "The magnetic order is undecided, since the lowest states are too close to rank with confidence."]}, "run_times": {"this_property": ["r²SCAN single point (8 atoms, 432 k-points, spin-polarised): 17 s on 4 vCPUs (Intel Xeon).", "NumPy and SciPy, dipolar sum over the spin density: 4 s on 4 vCPUs (Intel Xeon).", "r²SCAN single point with force-theorem magnetic anisotropy, continued from the converged state (8 atoms, 432 k-points, 3,456-point k-mesh for the non-self-consistent bands, spin-polarised): 2.1 min on 4 vCPUs (Intel Xeon).", "Together these used 9.7 vCPU-minutes."]}}